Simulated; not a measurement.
{"material": "amorphous La₀.₈Ta₀.₂O₁.₇ on 4H-SiC", "family": "amorphous insulators on GaN and silicon carbide", "design": {"channel": "4H-SiC", "host": "La", "guest": "Ta", "share": 0.2, "nitrogen": 0}, "what": "one periodic stack of amorphous La₀.₈Ta₀.₂O₁.₇ and 4H-SiC(0001), with two interfaces", "formula": "La24Ta6C120H24O63Si120", "method": "Quenched from the melt with the learned potential PET-MAD, and partly relaxed in r²SCAN with the channel's inner planes held. The barriers use this stack's line-up, HSE06 edges for the channel, and dielectric-dependent PBE0 edges for the vibrating glass. The channel is two mirrored halves, whose backs are capped with hydrogen and face each other across a gap.", "check_against_measurements": {"summary": "Barriers for holes were compared with 18 photoemission values from three groups, mostly of simple oxides on GaN. A change of insulator within one group's values was 0.63 eV off, against 1.03 eV for predicting no change, but among the metal oxides alone it was hardly better than predicting no change. Barriers for electrons failed the same check (1.6 eV off, no better than no change), and oxynitrides, the interface's own dipole and the other properties are unchecked.", "properties": {"barrier for holes": {"bar": "missed, with an error in a change of 0.63 eV, where 0.5 was allowed and predicting no change gives 1.03", "least_change_taken_as_resolved": "0.65 eV"}}, "failed": {"barrier for electrons": "an error in a change of 1.63 eV, against a bar of 0.50 and 1.60 for predicting no change"}}, "known_limit": "Against 12 measured cases on GaN and SiC, ten of this method's conduction edges were within about 0.8 eV, as often high as low. MgO's was about 3 eV too low, and that of an oxide of Al and Ti 1.5 eV too high. So a change in the barrier for electrons between insulators was no better than predicting none.", "caveats": ["By our own rule, a cell is partly crystallised if its cations' strongest Bragg peak is over half a perfect crystal's. Glassy ones have 0.15 to 0.4 of it, and some lie between.", "The hybrid's gaps of these glasses can miss those of real films by about 2 eV either way. Silica's is 9.9 eV against a measured 8.9 (Afanas'ev and Stesmans, 2000), and MgO's barriers on GaN are 2.3 eV for holes and 0.1 for electrons, against a measured 1.2 and 2.8 (Supardan and colleagues, 2019)."], "quench_ps": 13.8, "partly_crystallised": false, "strongest_bragg_peak_of_the_cations": 0.454, "barriers_ev": {"electrons": -0.375, "holes": 2.723}, "r2scan_gap_at_one_k_point_ev": 1.95, "largest_force_left_ev_angstrom": 0.081, "structure_from_learned_potential": {"lattice_angstrom": [[9.228, 5.328, 0.0], [-9.228, 5.328, 0.0], [0.0, 0.0, 45.005]], "sites_fractional": [["Si", 0.0059, 0.4999, 0.6072], ["Si", 0.1698, 0.8335, 0.6103], ["Si", 0.9973, 0.0042, 0.6091], ["Si", 0.164, 0.3305, 0.6074], ["Si", 0.3316, 0.6616, 0.6093], ["Si", 0.3289, 0.1632, 0.6094], ["Si", 0.4948, 0.4946, 0.6103], ["Si", 0.6675, 0.8416, 0.6093], ["Si", 0.5007, 0.0062, 0.6084], ["Si", 0.6705, 0.337, 0.6097], ["Si", 0.8415, 0.6671, 0.6095], ["Si", 0.834, 0.1707, 0.607], ["C", 0.1699, 0.6689, 0.5947], ["C", 0.3326, 0.0002, 0.5949], ["C", 0.1653, 0.1648, 0.5945], ["C", 0.3332, 0.4979, 0.5946], ["C", 0.4984, 0.8345, 0.5958], ["C", 0.4996, 0.3317, 0.5961], ["C", 0.6676, 0.6678, 0.5981], ["C", 0.8325, 0.0022, 0.5943], ["C", 0.6675, 0.1704, 0.5946], ["C", 0.8363, 0.5007, 0.5947], ["C", 0.0027, 0.8371, 0.5961], ["C", 0.0004, 0.3326, 0.5932], ["Si", 0.1676, 0.6676, 0.553], ["Si", 0.3328, 0.9998, 0.5531], ["Si", 0.1664, 0.1659, 0.5528], ["Si", 0.3335, 0.4997, 0.5529], ["Si", 0.4994, 0.8334, 0.5534], ["Si", 0.4997, 0.3329, 0.5536], ["Si", 0.6667, 0.6668, 0.5541], ["Si", 0.8332, 0.0002, 0.5526], ["Si", 0.6666, 0.1676, 0.5528], ["Si", 0.8336, 0.5, 0.553], ["Si", 0.0008, 0.8342, 0.5535], ["Si", 0.0, 0.3331, 0.5521], ["C", 0.1667, 0.5, 0.5391], ["C", 0.3333, 0.8333, 0.5391], ["C", 0.1667, 1.0, 0.5391], ["C", 0.3333, 0.3333, 0.5391], ["C", 0.5, 0.6667, 0.5391], ["C", 0.5, 0.1667, 0.5391], ["C", 0.6667, 0.5, 0.5391], ["C", 0.8333, 0.8333, 0.5391], ["C", 0.6667, 1.0, 0.5391], ["C", 0.8333, 0.3333, 0.5391], ["C", 0.0, 0.6667, 0.5391], ["C", 0.0, 0.1667, 0.5391], ["Si", 0.1667, 0.5, 0.497], ["Si", 0.3333, 0.8333, 0.497], ["Si", 0.1667, 1.0, 0.497], ["Si", 0.3333, 0.3333, 0.497], ["Si", 0.5, 0.6667, 0.497], ["Si", 0.5, 0.1667, 0.497], ["Si", 0.6667, 0.5, 0.497], ["Si", 0.8333, 0.8333, 0.497], ["Si", 0.6667, 1.0, 0.497], ["Si", 0.8333, 0.3333, 0.497], ["Si", 0.0, 0.6667, 0.497], ["Si", 0.0, 0.1667, 0.497], ["C", 0.1667, 0.6667, 0.483], ["C", 0.3333, 0.0, 0.483], ["C", 0.1667, 0.1667, 0.483], ["C", 0.3333, 0.5, 0.483], ["C", 0.5, 0.8333, 0.483], ["C", 0.5, 0.3333, 0.483], ["C", 0.6667, 0.6667, 0.483], ["C", 0.8333, 0.0, 0.483], ["C", 0.6667, 0.1667, 0.483], ["C", 0.8333, 0.5, 0.483], ["C", 0.0, 0.8333, 0.483], ["C", 0.0, 0.3333, 0.483], ["Si", 0.1667, 0.6667, 0.4411], ["Si", 0.3333, 0.0, 0.4411], ["Si", 0.1667, 0.1667, 0.4411], ["Si", 0.3333, 0.5, 0.4411], ["Si", 0.5, 0.8333, 0.4411], ["Si", 0.5, 0.3333, 0.4411], ["Si", 0.6667, 0.6667, 0.4411], ["Si", 0.8333, 0.0, 0.4411], ["Si", 0.6667, 0.1667, 0.4411], ["Si", 0.8333, 0.5, 0.4411], ["Si", 0.0, 0.8333, 0.4411], ["Si", 0.0, 0.3333, 0.4411], ["C", 1.0, 0.5, 0.4272], ["C", 0.1667, 0.8333, 0.4272], ["C", 0.0, 0.0, 0.4272], ["C", 0.1667, 0.3333, 0.4272], ["C", 0.3333, 0.6667, 0.4272], ["C", 0.3333, 0.1667, 0.4272], ["C", 0.5, 0.5, 0.4272], ["C", 0.6667, 0.8333, 0.4272], ["C", 0.5, 1.0, 0.4272], ["C", 0.6667, 0.3333, 0.4272], ["C", 0.8333, 0.6667, 0.4272], ["C", 0.8333, 0.1667, 0.4272], ["Si", 1.0, 0.5, 0.3851], ["Si", 0.1667, 0.8333, 0.3851], ["Si", 0.0, 0.0, 0.3851], ["Si", 0.1667, 0.3333, 0.3851], ["Si", 0.3333, 0.6667, 0.3851], ["Si", 0.3333, 0.1667, 0.3851], ["Si", 0.5, 0.5, 0.3851], ["Si", 0.6667, 0.8333, 0.3851], ["Si", 0.5, 1.0, 0.3851], ["Si", 0.6667, 0.3333, 0.3851], ["Si", 0.8333, 0.6667, 0.3851], ["Si", 0.8333, 0.1667, 0.3851], ["C", 0.1667, 0.6667, 0.3711], ["C", 0.3333, 0.0, 0.3711], ["C", 0.1667, 0.1667, 0.3711], ["C", 0.3333, 0.5, 0.3711], ["C", 0.5, 0.8333, 0.3711], ["C", 0.5, 0.3333, 0.3711], ["C", 0.6667, 0.6667, 0.3711], ["C", 0.8333, 0.0, 0.3711], ["C", 0.6667, 0.1667, 0.3711], ["C", 0.8333, 0.5, 0.3711], ["C", 0.0, 0.8333, 0.3711], ["C", 0.0, 0.3333, 0.3711], ["H", 0.1667, 0.6667, 0.3473], ["H", 0.3333, 0.0, 0.3473], ["H", 0.1667, 0.1667, 0.3473], ["H", 0.3333, 0.5, 0.3473], ["H", 0.5, 0.8333, 0.3473], ["H", 0.5, 0.3333, 0.3473], ["H", 0.6667, 0.6667, 0.3473], ["H", 0.8333, 0.0, 0.3473], ["H", 0.6667, 0.1667, 0.3473], ["H", 0.8333, 0.5, 0.3473], ["H", 0.0, 0.8333, 0.3473], ["H", 0.0, 0.3333, 0.3473], ["Si", 0.9959, 0.4992, 0.0014], ["Si", 0.169, 0.8341, 0.9999], ["Si", 0.0003, 0.0024, 0.9973], ["Si", 0.1623, 0.3386, 0.0013], ["Si", 0.3333, 0.6691, 0.0016], ["Si", 0.3339, 0.1651, 0.9996], ["Si", 0.4886, 0.4915, 0.0008], ["Si", 0.6622, 0.8239, 0.9995], ["Si", 0.5039, 0.0011, 0.9991], ["Si", 0.6635, 0.3359, 0.9982], ["Si", 0.8353, 0.6686, 0.9996], ["Si", 0.8326, 0.1706, 0.9996], ["C", 0.165, 0.666, 0.0144], ["C", 0.3357, 0.0003, 0.0136], ["C", 0.1661, 0.1693, 0.0123], ["C", 0.3297, 0.5015, 0.0151], ["C", 0.5008, 0.8334, 0.0136], ["C", 0.4972, 0.3308, 0.0142], ["C", 0.663, 0.6599, 0.0135], ["C", 0.8308, 0.9981, 0.012], ["C", 0.6663, 0.17, 0.0133], ["C", 0.8308, 0.5005, 0.0135], ["C", 0.0012, 0.8369, 0.0131], ["C", 0.9968, 0.3339, 0.0151], ["Si", 0.1664, 0.6666, 0.0562], ["Si", 0.3341, 0.0004, 0.0557], ["Si", 0.1663, 0.1667, 0.0553], ["Si", 0.3327, 0.5003, 0.0566], ["Si", 0.5004, 0.8337, 0.0559], ["Si", 0.4998, 0.3326, 0.0559], ["Si", 0.6662, 0.6654, 0.0557], ["Si", 0.833, 0.9994, 0.055], ["Si", 0.6664, 0.1675, 0.0554], ["Si", 0.8324, 0.4998, 0.0557], ["Si", 0.0001, 0.8344, 0.0554], ["Si", 0.9992, 0.3333, 0.0565], ["C", 0.1667, 0.5, 0.0698], ["C", 0.3333, 0.8333, 0.0698], ["C", 0.1667, 1.0, 0.0698], ["C", 0.3333, 0.3333, 0.0698], ["C", 0.5, 0.6667, 0.0698], ["C", 0.5, 0.1667, 0.0698], ["C", 0.6667, 0.5, 0.0698], ["C", 0.8333, 0.8333, 0.0698], ["C", 0.6667, 1.0, 0.0698], ["C", 0.8333, 0.3333, 0.0698], ["C", 0.0, 0.6667, 0.0698], ["C", 0.0, 0.1667, 0.0698], ["Si", 0.1667, 0.5, 0.1119], ["Si", 0.3333, 0.8333, 0.1119], ["Si", 0.1667, 1.0, 0.1119], ["Si", 0.3333, 0.3333, 0.1119], ["Si", 0.5, 0.6667, 0.1119], ["Si", 0.5, 0.1667, 0.1119], ["Si", 0.6667, 0.5, 0.1119], ["Si", 0.8333, 0.8333, 0.1119], ["Si", 0.6667, 1.0, 0.1119], ["Si", 0.8333, 0.3333, 0.1119], ["Si", 0.0, 0.6667, 0.1119], ["Si", 0.0, 0.1667, 0.1119], ["C", 0.1667, 0.6667, 0.1259], ["C", 0.3333, 0.0, 0.1259], ["C", 0.1667, 0.1667, 0.1259], ["C", 0.3333, 0.5, 0.1259], ["C", 0.5, 0.8333, 0.1259], ["C", 0.5, 0.3333, 0.1259], ["C", 0.6667, 0.6667, 0.1259], ["C", 0.8333, 0.0, 0.1259], ["C", 0.6667, 0.1667, 0.1259], ["C", 0.8333, 0.5, 0.1259], ["C", 0.0, 0.8333, 0.1259], ["C", 0.0, 0.3333, 0.1259], ["Si", 0.1667, 0.6667, 0.1679], ["Si", 0.3333, 0.0, 0.1679], ["Si", 0.1667, 0.1667, 0.1679], ["Si", 0.3333, 0.5, 0.1679], ["Si", 0.5, 0.8333, 0.1679], ["Si", 0.5, 0.3333, 0.1679], ["Si", 0.6667, 0.6667, 0.1679], ["Si", 0.8333, 0.0, 0.1679], ["Si", 0.6667, 0.1667, 0.1679], ["Si", 0.8333, 0.5, 0.1679], ["Si", 0.0, 0.8333, 0.1679], ["Si", 0.0, 0.3333, 0.1679], ["C", 1.0, 0.5, 0.1817], ["C", 0.1667, 0.8333, 0.1817], ["C", 0.0, 0.0, 0.1817], ["C", 0.1667, 0.3333, 0.1817], ["C", 0.3333, 0.6667, 0.1817], ["C", 0.3333, 0.1667, 0.1817], ["C", 0.5, 0.5, 0.1817], ["C", 0.6667, 0.8333, 0.1817], ["C", 0.5, 1.0, 0.1817], ["C", 0.6667, 0.3333, 0.1817], ["C", 0.8333, 0.6667, 0.1817], ["C", 0.8333, 0.1667, 0.1817], ["Si", 1.0, 0.5, 0.2238], ["Si", 0.1667, 0.8333, 0.2238], ["Si", 0.0, 0.0, 0.2238], ["Si", 0.1667, 0.3333, 0.2238], ["Si", 0.3333, 0.6667, 0.2238], ["Si", 0.3333, 0.1667, 0.2238], ["Si", 0.5, 0.5, 0.2238], ["Si", 0.6667, 0.8333, 0.2238], ["Si", 0.5, 1.0, 0.2238], ["Si", 0.6667, 0.3333, 0.2238], ["Si", 0.8333, 0.6667, 0.2238], ["Si", 0.8333, 0.1667, 0.2238], ["C", 0.1667, 0.6667, 0.2378], ["C", 0.3333, 0.0, 0.2378], ["C", 0.1667, 0.1667, 0.2378], ["C", 0.3333, 0.5, 0.2378], ["C", 0.5, 0.8333, 0.2378], ["C", 0.5, 0.3333, 0.2378], ["C", 0.6667, 0.6667, 0.2378], ["C", 0.8333, 0.0, 0.2378], ["C", 0.6667, 0.1667, 0.2378], ["C", 0.8333, 0.5, 0.2378], ["C", 0.0, 0.8333, 0.2378], ["C", 0.0, 0.3333, 0.2378], ["H", 0.1667, 0.6667, 0.2616], ["H", 0.3333, 0.0, 0.2616], ["H", 0.1667, 0.1667, 0.2616], ["H", 0.3333, 0.5, 0.2616], ["H", 0.5, 0.8333, 0.2616], ["H", 0.5, 0.3333, 0.2616], ["H", 0.6667, 0.6667, 0.2616], ["H", 0.8333, 0.0, 0.2616], ["H", 0.6667, 0.1667, 0.2616], ["H", 0.8333, 0.5, 0.2616], ["H", 0.0, 0.8333, 0.2616], ["H", 0.0, 0.3333, 0.2616], ["Ta", 0.7038, 0.4989, 0.7418], ["O", 0.9951, 0.234, 0.7007], ["O", 0.7586, 0.9935, 0.8497], ["O", 0.7992, 0.0822, 0.7756], ["O", 0.1051, 0.8974, 0.7496], ["O", 0.4519, 0.3564, 0.9055], ["O", 0.6799, 0.3443, 0.6465], ["La", 0.7214, 0.8885, 0.7397], ["O", 0.7414, 0.2349, 0.8903], ["Ta", 0.8674, 0.0785, 0.6762], ["O", 0.0793, 0.5436, 0.7183], ["O", 0.5205, 0.6089, 0.8785], ["O", 0.5615, 0.9413, 0.8979], ["O", 0.4879, 0.2637, 0.8538], ["La", 0.3604, 0.7167, 0.8803], ["O", 0.3331, 0.6468, 0.6456], ["O", 0.2076, 0.5463, 0.7732], ["O", 0.3616, 0.6488, 0.8252], ["O", 0.2968, 0.2136, 0.7053], ["O", 0.7119, 0.6819, 0.7653], ["O", 0.6949, 0.023, 0.6982], ["La", 0.9729, 0.1528, 0.8168], ["O", 0.2387, 0.0256, 0.8986], ["La", 0.6336, 0.3661, 0.8109], ["O", 0.02, 0.4094, 0.8207], ["O", 0.1557, 0.3607, 0.9646], ["O", 0.6513, 0.3428, 0.9617], ["O", 0.3386, 0.9482, 0.7056], ["Ta", 0.1664, 0.5367, 0.9418], ["O", 0.86, 0.8844, 0.9024], ["La", 0.9495, 0.7654, 0.7908], ["O", 0.5196, 0.0039, 0.9628], ["La", 0.6362, 0.5777, 0.9336], ["O", 0.1754, 0.8355, 0.6466], ["La", 0.4981, 0.1932, 0.6802], ["O", 0.8416, 0.6731, 0.9631], ["O", 0.7021, 0.1973, 0.8285], ["O", 0.5129, 0.4013, 0.7595], ["O", 0.1571, 0.3207, 0.6432], ["O", 0.3363, 0.1614, 0.9627], ["O", 0.1259, 0.2402, 0.7741], ["O", 0.3281, 0.6645, 0.9638], ["La", 0.9982, 0.3428, 0.75], ["O", 0.0064, 0.0113, 0.9601], ["O", 0.8801, 0.9255, 0.6979], ["O", 0.1297, 0.6428, 0.9117], ["La", 0.2728, 0.1483, 0.755], ["O", 0.804, 0.6311, 0.7112], ["Ta", 0.6507, 0.0754, 0.8644], ["O", 0.4521, 0.9616, 0.8478], ["O", 0.0124, 0.952, 0.8258], ["La", 0.23, 0.76, 0.7426], ["O", 0.5048, 0.0238, 0.6447], ["O", 0.8344, 0.5882, 0.8326], ["O", 0.5094, 0.4876, 0.8251], ["O", 0.235, 0.272, 0.8573], ["O", 0.4842, 0.4844, 0.6472], ["La", 0.2212, 0.239, 0.9306], ["O", 0.456, 0.4688, 0.9651], ["O", 0.9996, 0.4966, 0.9643], ["La", 0.4478, 0.8374, 0.6767], ["O", 0.3163, 0.1519, 0.6458], ["La", 0.5419, 0.9932, 0.7963], ["La", 0.4465, 0.5732, 0.7806], ["O", 0.8369, 0.1733, 0.6436], ["La", 0.0332, 0.821, 0.928], ["La", 0.5098, 0.1548, 0.9301], ["La", 0.7755, 0.7598, 0.8615], ["La", 0.9182, 0.4959, 0.8727], ["O", 0.2293, 0.4629, 0.9099], ["O", 0.1656, 0.7558, 0.7945], ["O", 0.4903, 0.8102, 0.7623], ["Ta", 0.4292, 0.4014, 0.8647], ["O", 0.6524, 0.7986, 0.9631], ["O", 0.6836, 0.3461, 0.7171], ["O", 0.1759, 0.8298, 0.9642], ["O", 0.8579, 0.6624, 0.646], ["O", 0.9839, 0.0157, 0.6459], ["La", 0.8986, 0.4962, 0.6791], ["La", 0.2616, 0.0361, 0.8507], ["O", 0.4303, 0.1217, 0.7899], ["O", 0.8411, 0.1828, 0.9637], ["La", 0.6811, 0.6806, 0.6723], ["O", 0.8272, 0.6144, 0.8952], ["Ta", 0.1729, 0.6003, 0.8142], ["O", 0.1502, 0.6736, 0.8521], ["O", 0.0215, 0.495, 0.6427], ["La", 0.2804, 0.4195, 0.6815], ["O", 0.8319, 0.4944, 0.7693], ["La", 0.7653, 0.9944, 0.9343], ["O", 0.6737, 0.8652, 0.6461], ["O", 0.4974, 0.6623, 0.7048], ["La", 0.1291, 0.9657, 0.6807]]}, "structure_after_r2scan": {"lattice_angstrom": [[9.228, 5.328, 0.0], [-9.228, 5.328, 0.0], [0.0, 0.0, 45.005]], "sites_fractional": [["Si", 0.0057, 0.4988, 0.6074], ["Si", 0.1703, 0.8323, 0.61], ["Si", 0.9975, 0.0031, 0.6087], ["Si", 0.1638, 0.3292, 0.6071], ["Si", 0.3311, 0.6598, 0.6092], ["Si", 0.3281, 0.1612, 0.6092], ["Si", 0.4934, 0.4919, 0.6104], ["Si", 0.6681, 0.8414, 0.6094], ["Si", 0.501, 0.0062, 0.6083], ["Si", 0.6698, 0.336, 0.6097], ["Si", 0.8427, 0.6666, 0.6097], ["Si", 0.8342, 0.1699, 0.6071], ["C", 0.1695, 0.6674, 0.5947], ["C", 0.3327, 0.999, 0.5946], ["C", 0.1653, 0.1641, 0.5942], ["C", 0.333, 0.4967, 0.5946], ["C", 0.4984, 0.8338, 0.5961], ["C", 0.4991, 0.3304, 0.5961], ["C", 0.6675, 0.6667, 0.5986], ["C", 0.8326, 0.0016, 0.5942], ["C", 0.668, 0.1699, 0.5946], ["C", 0.8363, 0.5, 0.5949], ["C", 0.003, 0.8363, 0.596], ["C", 0.0003, 0.332, 0.5933], ["Si", 0.1675, 0.6673, 0.553], ["Si", 0.3328, 0.9995, 0.553], ["Si", 0.1664, 0.1657, 0.5527], ["Si", 0.3333, 0.4993, 0.5529], ["Si", 0.4993, 0.8333, 0.5534], ["Si", 0.4996, 0.3325, 0.5536], ["Si", 0.6666, 0.6665, 0.5542], ["Si", 0.8332, 0.0002, 0.5526], ["Si", 0.6668, 0.1676, 0.5528], ["Si", 0.8336, 0.4998, 0.553], ["Si", 0.0009, 0.834, 0.5535], ["Si", 0.9999, 0.333, 0.5522], ["C", 0.1667, 0.5, 0.5391], ["C", 0.3333, 0.8333, 0.5391], ["C", 0.1667, 1.0, 0.5391], ["C", 0.3333, 0.3333, 0.5391], ["C", 0.5, 0.6667, 0.5391], ["C", 0.5, 0.1667, 0.5391], ["C", 0.6667, 0.5, 0.5391], ["C", 0.8333, 0.8333, 0.5391], ["C", 0.6667, 1.0, 0.5391], ["C", 0.8333, 0.3333, 0.5391], ["C", 0.0, 0.6667, 0.5391], ["C", 0.0, 0.1667, 0.5391], ["Si", 0.1667, 0.5, 0.497], ["Si", 0.3333, 0.8333, 0.497], ["Si", 0.1667, 1.0, 0.497], ["Si", 0.3333, 0.3333, 0.497], ["Si", 0.5, 0.6667, 0.497], ["Si", 0.5, 0.1667, 0.497], ["Si", 0.6667, 0.5, 0.497], ["Si", 0.8333, 0.8333, 0.497], ["Si", 0.6667, 1.0, 0.497], ["Si", 0.8333, 0.3333, 0.497], ["Si", 0.0, 0.6667, 0.497], ["Si", 0.0, 0.1667, 0.497], ["C", 0.1667, 0.6667, 0.483], ["C", 0.3333, 0.0, 0.483], ["C", 0.1667, 0.1667, 0.483], ["C", 0.3333, 0.5, 0.483], ["C", 0.5, 0.8333, 0.483], ["C", 0.5, 0.3333, 0.483], ["C", 0.6667, 0.6667, 0.483], ["C", 0.8333, 0.0, 0.483], ["C", 0.6667, 0.1667, 0.483], ["C", 0.8333, 0.5, 0.483], ["C", 0.0, 0.8333, 0.483], ["C", 0.0, 0.3333, 0.483], ["Si", 0.1667, 0.6667, 0.4411], ["Si", 0.3333, 0.0, 0.4411], ["Si", 0.1667, 0.1667, 0.4411], ["Si", 0.3333, 0.5, 0.4411], ["Si", 0.5, 0.8333, 0.4411], ["Si", 0.5, 0.3333, 0.4411], ["Si", 0.6667, 0.6667, 0.4411], ["Si", 0.8333, 0.0, 0.4411], ["Si", 0.6667, 0.1667, 0.4411], ["Si", 0.8333, 0.5, 0.4411], ["Si", 0.0, 0.8333, 0.4411], ["Si", 0.0, 0.3333, 0.4411], ["C", 1.0, 0.5, 0.4272], ["C", 0.1667, 0.8333, 0.4272], ["C", 0.0, 0.0, 0.4272], ["C", 0.1667, 0.3333, 0.4272], ["C", 0.3333, 0.6667, 0.4272], ["C", 0.3333, 0.1667, 0.4272], ["C", 0.5, 0.5, 0.4272], ["C", 0.6667, 0.8333, 0.4272], ["C", 0.5, 1.0, 0.4272], ["C", 0.6667, 0.3333, 0.4272], ["C", 0.8333, 0.6667, 0.4272], ["C", 0.8333, 0.1667, 0.4272], ["Si", 1.0, 0.5, 0.3851], ["Si", 0.1667, 0.8333, 0.3851], ["Si", 0.0, 0.0, 0.3851], ["Si", 0.1667, 0.3333, 0.3851], ["Si", 0.3333, 0.6667, 0.3851], ["Si", 0.3333, 0.1667, 0.3851], ["Si", 0.5, 0.5, 0.3851], ["Si", 0.6667, 0.8333, 0.3851], ["Si", 0.5, 1.0, 0.3851], ["Si", 0.6667, 0.3333, 0.3851], ["Si", 0.8333, 0.6667, 0.3851], ["Si", 0.8333, 0.1667, 0.3851], ["C", 0.1667, 0.6667, 0.3711], ["C", 0.3333, 0.0, 0.3711], ["C", 0.1667, 0.1667, 0.3711], ["C", 0.3333, 0.5, 0.3711], ["C", 0.5, 0.8333, 0.3711], ["C", 0.5, 0.3333, 0.3711], ["C", 0.6667, 0.6667, 0.3711], ["C", 0.8333, 0.0, 0.3711], ["C", 0.6667, 0.1667, 0.3711], ["C", 0.8333, 0.5, 0.3711], ["C", 0.0, 0.8333, 0.3711], ["C", 0.0, 0.3333, 0.3711], ["H", 0.1667, 0.6667, 0.3473], ["H", 0.3333, 0.0, 0.3473], ["H", 0.1667, 0.1667, 0.3473], ["H", 0.3333, 0.5, 0.3473], ["H", 0.5, 0.8333, 0.3473], ["H", 0.5, 0.3333, 0.3473], ["H", 0.6667, 0.6667, 0.3473], ["H", 0.8333, 0.0, 0.3473], ["H", 0.6667, 0.1667, 0.3473], ["H", 0.8333, 0.5, 0.3473], ["H", 0.0, 0.8333, 0.3473], ["H", 0.0, 0.3333, 0.3473], ["Si", 0.9968, 0.4987, 0.0016], ["Si", 0.1691, 0.8338, 0.0003], ["Si", 0.0009, 0.0021, 0.9972], ["Si", 0.1632, 0.3372, 0.0016], ["Si", 0.3334, 0.6684, 0.0019], ["Si", 0.3353, 0.1651, 0.9998], ["Si", 0.4904, 0.4923, 0.0009], ["Si", 0.6624, 0.8245, 0.9997], ["Si", 0.5036, 0.0008, 0.9995], ["Si", 0.6649, 0.3356, 0.9988], ["Si", 0.8354, 0.668, 0.9999], ["Si", 0.8328, 0.1699, 0.9995], ["C", 0.1654, 0.6657, 0.0146], ["C", 0.3356, 0.9999, 0.0139], ["C", 0.167, 0.1686, 0.0123], ["C", 0.3305, 0.501, 0.0151], ["C", 0.5007, 0.8331, 0.0138], ["C", 0.4983, 0.3311, 0.0144], ["C", 0.6638, 0.6607, 0.0137], ["C", 0.8315, 0.9981, 0.012], ["C", 0.6669, 0.1694, 0.0136], ["C", 0.8321, 0.5004, 0.0137], ["C", 0.0013, 0.8365, 0.0132], ["C", 0.9973, 0.3331, 0.0151], ["Si", 0.1663, 0.6665, 0.0563], ["Si", 0.3342, 0.0003, 0.0557], ["Si", 0.1665, 0.1666, 0.0553], ["Si", 0.3328, 0.5001, 0.0566], ["Si", 0.5003, 0.8335, 0.0559], ["Si", 0.4999, 0.3326, 0.0559], ["Si", 0.6662, 0.6653, 0.0557], ["Si", 0.8331, 0.9993, 0.055], ["Si", 0.6666, 0.1674, 0.0555], ["Si", 0.8327, 0.4997, 0.0558], ["Si", 0.0001, 0.8344, 0.0554], ["Si", 0.9992, 0.3331, 0.0564], ["C", 0.1667, 0.5, 0.0698], ["C", 0.3333, 0.8333, 0.0698], ["C", 0.1667, 1.0, 0.0698], ["C", 0.3333, 0.3333, 0.0698], ["C", 0.5, 0.6667, 0.0698], ["C", 0.5, 0.1667, 0.0698], ["C", 0.6667, 0.5, 0.0698], ["C", 0.8333, 0.8333, 0.0698], ["C", 0.6667, 1.0, 0.0698], ["C", 0.8333, 0.3333, 0.0698], ["C", 0.0, 0.6667, 0.0698], ["C", 0.0, 0.1667, 0.0698], ["Si", 0.1667, 0.5, 0.1119], ["Si", 0.3333, 0.8333, 0.1119], ["Si", 0.1667, 1.0, 0.1119], ["Si", 0.3333, 0.3333, 0.1119], ["Si", 0.5, 0.6667, 0.1119], ["Si", 0.5, 0.1667, 0.1119], ["Si", 0.6667, 0.5, 0.1119], ["Si", 0.8333, 0.8333, 0.1119], ["Si", 0.6667, 1.0, 0.1119], ["Si", 0.8333, 0.3333, 0.1119], ["Si", 0.0, 0.6667, 0.1119], ["Si", 0.0, 0.1667, 0.1119], ["C", 0.1667, 0.6667, 0.1259], ["C", 0.3333, 0.0, 0.1259], ["C", 0.1667, 0.1667, 0.1259], ["C", 0.3333, 0.5, 0.1259], ["C", 0.5, 0.8333, 0.1259], ["C", 0.5, 0.3333, 0.1259], ["C", 0.6667, 0.6667, 0.1259], ["C", 0.8333, 0.0, 0.1259], ["C", 0.6667, 0.1667, 0.1259], ["C", 0.8333, 0.5, 0.1259], ["C", 0.0, 0.8333, 0.1259], ["C", 0.0, 0.3333, 0.1259], ["Si", 0.1667, 0.6667, 0.1679], ["Si", 0.3333, 0.0, 0.1679], ["Si", 0.1667, 0.1667, 0.1679], ["Si", 0.3333, 0.5, 0.1679], ["Si", 0.5, 0.8333, 0.1679], ["Si", 0.5, 0.3333, 0.1679], ["Si", 0.6667, 0.6667, 0.1679], ["Si", 0.8333, 0.0, 0.1679], ["Si", 0.6667, 0.1667, 0.1679], ["Si", 0.8333, 0.5, 0.1679], ["Si", 0.0, 0.8333, 0.1679], ["Si", 0.0, 0.3333, 0.1679], ["C", 1.0, 0.5, 0.1817], ["C", 0.1667, 0.8333, 0.1817], ["C", 0.0, 0.0, 0.1817], ["C", 0.1667, 0.3333, 0.1817], ["C", 0.3333, 0.6667, 0.1817], ["C", 0.3333, 0.1667, 0.1817], ["C", 0.5, 0.5, 0.1817], ["C", 0.6667, 0.8333, 0.1817], ["C", 0.5, 1.0, 0.1817], ["C", 0.6667, 0.3333, 0.1817], ["C", 0.8333, 0.6667, 0.1817], ["C", 0.8333, 0.1667, 0.1817], ["Si", 1.0, 0.5, 0.2238], ["Si", 0.1667, 0.8333, 0.2238], ["Si", 0.0, 0.0, 0.2238], ["Si", 0.1667, 0.3333, 0.2238], ["Si", 0.3333, 0.6667, 0.2238], ["Si", 0.3333, 0.1667, 0.2238], ["Si", 0.5, 0.5, 0.2238], ["Si", 0.6667, 0.8333, 0.2238], ["Si", 0.5, 1.0, 0.2238], ["Si", 0.6667, 0.3333, 0.2238], ["Si", 0.8333, 0.6667, 0.2238], ["Si", 0.8333, 0.1667, 0.2238], ["C", 0.1667, 0.6667, 0.2378], ["C", 0.3333, 0.0, 0.2378], ["C", 0.1667, 0.1667, 0.2378], ["C", 0.3333, 0.5, 0.2378], ["C", 0.5, 0.8333, 0.2378], ["C", 0.5, 0.3333, 0.2378], ["C", 0.6667, 0.6667, 0.2378], ["C", 0.8333, 0.0, 0.2378], ["C", 0.6667, 0.1667, 0.2378], ["C", 0.8333, 0.5, 0.2378], ["C", 0.0, 0.8333, 0.2378], ["C", 0.0, 0.3333, 0.2378], ["H", 0.1667, 0.6667, 0.2616], ["H", 0.3333, 0.0, 0.2616], ["H", 0.1667, 0.1667, 0.2616], ["H", 0.3333, 0.5, 0.2616], ["H", 0.5, 0.8333, 0.2616], ["H", 0.5, 0.3333, 0.2616], ["H", 0.6667, 0.6667, 0.2616], ["H", 0.8333, 0.0, 0.2616], ["H", 0.6667, 0.1667, 0.2616], ["H", 0.8333, 0.5, 0.2616], ["H", 0.0, 0.8333, 0.2616], ["H", 0.0, 0.3333, 0.2616], ["Ta", 0.7005, 0.4905, 0.7417], ["O", 0.9935, 0.2237, 0.7001], ["O", 0.7454, 0.9681, 0.8494], ["O", 0.7868, 0.0608, 0.7752], ["O", 0.1057, 0.8808, 0.7509], ["O", 0.4596, 0.351, 0.9068], ["O", 0.6777, 0.3446, 0.6465], ["La", 0.7081, 0.8689, 0.738], ["O", 0.7466, 0.2152, 0.8907], ["Ta", 0.8615, 0.0692, 0.6756], ["O", 0.0851, 0.5305, 0.7165], ["O", 0.5247, 0.6004, 0.8791], ["O", 0.554, 0.9257, 0.8983], ["O", 0.5006, 0.2576, 0.8559], ["La", 0.3558, 0.6999, 0.8801], ["O", 0.3331, 0.6428, 0.6455], ["O", 0.2066, 0.5245, 0.7727], ["O", 0.356, 0.6239, 0.8258], ["O", 0.2923, 0.2058, 0.7051], ["O", 0.7101, 0.6703, 0.7662], ["O", 0.6926, 0.0189, 0.6982], ["La", 0.9518, 0.1312, 0.8151], ["O", 0.2257, 0.0209, 0.8984], ["La", 0.6391, 0.3547, 0.811], ["O", 0.0135, 0.3845, 0.8192], ["O", 0.157, 0.358, 0.9647], ["O", 0.6564, 0.3426, 0.9624], ["O", 0.3366, 0.9399, 0.7064], ["Ta", 0.1679, 0.5326, 0.9425], ["O", 0.841, 0.8588, 0.9048], ["La", 0.9507, 0.7503, 0.7908], ["O", 0.5194, 0.0045, 0.9633], ["La", 0.6388, 0.5829, 0.9333], ["O", 0.1771, 0.8327, 0.6465], ["La", 0.4933, 0.1913, 0.6798], ["O", 0.8408, 0.6718, 0.9635], ["O", 0.7013, 0.1787, 0.8282], ["O", 0.5086, 0.39, 0.7589], ["O", 0.1549, 0.3166, 0.6429], ["O", 0.3403, 0.1612, 0.963], ["O", 0.1137, 0.2153, 0.7727], ["O", 0.3272, 0.663, 0.9642], ["La", 0.9964, 0.3251, 0.7486], ["O", 0.0087, 0.0117, 0.9601], ["O", 0.8749, 0.9154, 0.6971], ["O", 0.1351, 0.6403, 0.912], ["La", 0.269, 0.134, 0.7544], ["O", 0.7963, 0.6237, 0.7108], ["Ta", 0.6438, 0.0567, 0.8645], ["O", 0.4457, 0.9488, 0.8479], ["O", 0.0034, 0.9346, 0.8265], ["La", 0.2302, 0.7432, 0.7425], ["O", 0.5059, 0.0254, 0.6446], ["O", 0.8361, 0.5731, 0.8327], ["O", 0.5182, 0.4781, 0.8255], ["O", 0.2447, 0.2669, 0.8582], ["O", 0.4799, 0.4781, 0.6474], ["La", 0.2244, 0.2345, 0.9309], ["O", 0.4609, 0.4719, 0.9651], ["O", 0.002, 0.4967, 0.9645], ["La", 0.4455, 0.8373, 0.6756], ["O", 0.3126, 0.146, 0.6455], ["La", 0.533, 0.9794, 0.7965], ["La", 0.447, 0.5591, 0.782], ["O", 0.8366, 0.1721, 0.6438], ["La", 0.0326, 0.8136, 0.9287], ["La", 0.522, 0.1606, 0.9309], ["La", 0.7798, 0.7491, 0.8616], ["La", 0.9163, 0.4803, 0.8739], ["O", 0.2293, 0.4567, 0.9101], ["O", 0.1629, 0.7326, 0.7945], ["O", 0.4823, 0.7926, 0.7638], ["Ta", 0.4381, 0.3937, 0.8655], ["O", 0.6525, 0.8008, 0.9633], ["O", 0.6812, 0.3396, 0.716], ["O", 0.1766, 0.8302, 0.9646], ["O", 0.8615, 0.6631, 0.6462], ["O", 0.9827, 0.0112, 0.6455], ["La", 0.8926, 0.4888, 0.6787], ["La", 0.2596, 0.035, 0.8511], ["O", 0.4274, 0.115, 0.791], ["O", 0.8402, 0.1806, 0.9636], ["La", 0.6776, 0.6743, 0.6708], ["O", 0.8293, 0.6024, 0.8957], ["Ta", 0.1678, 0.5755, 0.8139], ["O", 0.1431, 0.6436, 0.852], ["O", 0.021, 0.4934, 0.6429], ["La", 0.2713, 0.4214, 0.6807], ["O", 0.8294, 0.4826, 0.7685], ["La", 0.7645, 0.9931, 0.934], ["O", 0.6758, 0.8663, 0.6463], ["O", 0.5045, 0.6738, 0.7046], ["La", 0.1242, 0.9589, 0.6798]]}, "definitions": "The barrier for holes is the channel's valence edge less the insulator's, and that for electrons is the insulator's conduction edge less the channel's. By our own rule, the glass's valence edge passes over one filled level for every 20 anions, which in oxides usually puts it 0.2 to 0.7 eV under the highest, and with nitrogen can put it further. Its conduction edge passes over up to as many empty levels that are spread over fewer than ten atoms.", "run_times": ["r²SCAN and HSE06 on the channel's crystal (8 atoms): 8 s on 16 vCPUs (Intel Xeon).", "melt, quench and vibrations of the glass with PET-MAD, 6 runs (92 atoms): 777 to 932 s each on 4 vCPUs (Intel Xeon).", "r²SCAN relaxation of the glass in the DFT code, 6 runs (92 atoms): 192 to 1,017 s each on 16 vCPUs (AMD EPYC, Intel Xeon).", "levels of the glass in the DFT code, once with HSE06 and twice with dielectric-dependent PBE0, 6 runs (92 atoms): 218 to 322 s each on 16 vCPUs (AMD EPYC).", "melt and quench of the insulator on the channel with PET-MAD, 10 runs (261 atoms): 638 to 2,493 s each on 16 vCPUs (AMD EPYC, Intel Xeon).", "r²SCAN relaxation of the stack in the DFT code, 10 runs (357 atoms): 313 to 777 s each on 16 vCPUs (AMD EPYC, Intel Xeon)."]}